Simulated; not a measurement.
{"formula": "HfFeRh4Zn2", "space_group": "P4/mmm", "property": "plasma frequency and Fermi velocity", "method": {"name": "r²SCAN", "program": "The DFT code and BoltzTraP2 26.3.1", "known_error": "In our tests on 28 metals, its plasma frequencies missed the measured ones by 13% in the median and were mostly too high, most of all in the magnets Fe and FeSn, at 1.7 and 2.6 times the measured."}, "notes": ["BoltzTraP2 interpolated the bands from 180 irreducible k-points. The sums over the Fermi surface are at 300 K, without spin–orbit coupling. The plasma frequency is Drude's, unscreened. All electrons are taken to have one mean free path λ, which isn't calculated. Correlations that make electrons heavier are left out.", "These are the figures of the magnetic order that is given, and can change much with that order.", "The remaining notes are on the crystal's structure and ground state.", "r²SCAN can give a metal moments that are too large, or that the real one lacks, and can choose the wrong order."], "structure": {"cell": {"a": 4.301, "c": 6.125}, "sites": [["Hf", "1a", 0, 0, 0], ["Fe", "1d", 0.5, 0.5, 0.5], ["Rh", "4i", 0, 0.5, 0.2616], ["Zn", "1b", 0, 0, 0.5], ["Zn", "1c", 0.5, 0.5, 0]], "relaxed_in": "r²SCAN", "starting_structure": "a calculated one from the Open Quantum Materials Database"}, "values": {"plasma_frequency_eV": 3.4, "rms_fermi_velocity_1e5_m_per_s": 6.24, "resistivity_times_mean_free_path_1e-16_ohm_m2": 27.2, "lowest_plasma_frequency_eV": 2.87, "highest_plasma_frequency_eV": 3.64, "resistivity_times_mean_free_path_along_best_axis_1e-16_ohm_m2": 24.1, "resistivity_times_mean_free_path_along_worst_axis_1e-16_ohm_m2": 36.5, "spin_polarisation_of_current_percent": 21}, "ground_state": {"method": "r²SCAN", "program": "dft", "energy_above_hull_meV_per_atom": 0, "magnetic_order": "ferromagnetic"}, "notes_on_the_results": {"notes": ["The plasma frequency is 3.64 eV in the ab plane and 2.87 along c, with a root mean square of 3.40.", "The resistivity times λ is 24.1 × 10⁻¹⁶ Ω m² in the ab plane and 36.5 along c, with a harmonic mean of 27.2.", "The mean plasma frequency is 2.65 eV for the majority spin and 2.14 eV for the minority spin, which add in squares. In these sums the two spins have 0.09 and 0.08 states per eV and atom, with root-mean-square velocities of 6.68 and 5.70 × 10⁵ m/s. With one relaxation time, the current's spin polarisation is 21%, in favour of the majority spin."]}, "run_times": {"this_property": ["r²SCAN single point with band energies, 3 runs (8 atoms, 768 k-points, spin-polarised): from 14 s (bands at 75 k-points) to 18 s (bands at 320 k-points) on 16 vCPUs (AMD EPYC), summing to 50 s.", "BoltzTraP2, band interpolation and Boltzmann transport, 2 runs (8 atoms, 13 bands): 12 s (180 irreducible k-points) and 14 s (75 irreducible k-points) on 4 vCPUs (AMD EPYC).", "Together these used 15 vCPU-minutes."]}}